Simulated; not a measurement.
{"formula": "Ba4Ag2O", "space_group": "P2_1/m", "property": "electric field gradients and quadrupole couplings", "method": {"name": "r²SCAN", "program": "dft", "known_error": "In our tests on 74 crystals, 83 quadrupole couplings of various elements lay typically 10% from the measured ones, and within 25% four times in five, though small ones can be far off."}, "notes": ["The gradients are for atoms at rest. Vzz is the tensor's principal value of largest size. A coupling is the size of eQVzz/h, for the isotope's tabulated quadrupole moment Q (Stone, IAEA, INDC(NDS)-0833, 2021). A site's number counts its element's sites in the structure's order."], "caution": "Some of these results are doubtful; see the notes after them.", "values": {"sites": {"Ba1": {"Vzz_1e21_V_per_m2": -18.5, "asymmetry": 0.12, "isotope": "137Ba", "quadrupole_coupling_size_MHz": 106, "highest_NQR_line_MHz": 52.9}, "Ba2": {"Vzz_1e21_V_per_m2": -19.7, "asymmetry": 0.11, "isotope": "137Ba", "quadrupole_coupling_size_MHz": 113, "highest_NQR_line_MHz": 56.4}, "Ba3": {"Vzz_1e21_V_per_m2": -9.84, "asymmetry": 0.3, "isotope": "137Ba", "quadrupole_coupling_size_MHz": 56.1, "highest_NQR_line_MHz": 28.5}, "Ag1": {"Vzz_1e21_V_per_m2": -5.23, "asymmetry": 0.33}, "Ag2": {"Vzz_1e21_V_per_m2": -4.76, "asymmetry": 0.65}, "O": {"Vzz_1e21_V_per_m2": -0.5, "asymmetry": 0.87, "Vzz_axis": "along c", "isotope": "17O", "quadrupole_coupling_size_MHz": 0.307, "highest_NQR_line_MHz": 0.083}}}, "structure": {"cell": {"a": 7.766, "b": 8.067, "c": 9.294, "beta": 106.94}, "sites": [["Ba", "2e", 0.065, 0.25, 0.3656], ["Ba", "2e", 0.0899, 0.25, 0.9234], ["Ba", "4f", 0.4778, 0.0142, 0.2505], ["Ag", "2e", 0.7112, 0.25, 0.0466], ["Ag", "2e", 0.7442, 0.25, 0.5654], ["O", "2e", 0.2602, 0.25, 0.1947]], "relaxed_in": "r²SCAN", "starting_structure": "a calculated one from the Alexandria database"}, "ground_state": {"method": "r²SCAN", "program": "dft", "energy_above_hull_meV_per_atom": 39, "magnetic_order": "none"}, "notes_on_the_results": {"notes": ["By Löwdin's projections, O's p orbital along the axis of Vzz holds 1.66 electrons, and the two across it 1.65 each on average. These counts move charge from anions to cations, so they compare only between sites with like neighbours, and to about 0.03 electron. In our tests an imbalance of under 0.2 electron followed the gradient poorly.", "At Ba1, Ba2, Ba3, Ag1 and Ag2, a coarser mesh of k-points may change the gradient by up to a quarter, or by 0.04 × 10²¹ V/m² where it is small.", "Where the asymmetry is near 1, Vzz's sign and axis say little."]}, "run_times": {"this_property": ["r²SCAN single point with electric field gradients, 2 runs (14 atoms): 24 s (160 k-points) and 33 s (336 k-points) on 16 vCPUs (AMD EPYC).", "r²SCAN single point (14 atoms, 160 k-points): 35 s on 16 vCPUs (AMD EPYC).", "Together these used 25 vCPU-minutes."]}}